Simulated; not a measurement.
{"formula": "SrCaCo(PO4)2", "space_group": "P-1", "property": "Bader charges", "method": {"name": "r²SCAN+U (U = 2.3 eV on Co), with Bader's analysis of the density", "program": "our DFT code", "known_error": "In our tests on over 100 crystals, our DFT code's and VASP's mean charges of an element differed by 0.01 e in the median, and by about 0.3 e at most, in perchlorates, where our DFT code's match a calculation with all the electrons."}, "notes": ["A Bader charge is not an oxidation state: in a salt it's usually smaller, and in an alloy it also counts how the atoms share the space.", "Our own script averages the atoms' charges, and gives any maximum of the density on a bond between two like atoms of a non-metal or metalloid to those atoms.", "The remaining notes are on the crystal's structure and ground state.", "In our tests on oxides, the gap in r²SCAN with a U missed measured ones by 0.5 eV on average, and was about as often too wide as too narrow.", "r²SCAN+U can choose the wrong magnetic order, or give one to a crystal that really has none."], "values": {"mean_charges_e": {"Sr": 1.71, "Ca": 1.63, "Co": 1.45, "P": 3.87, "O": -1.56}, "mean_basin_volumes_Å3": {"Sr": 17.4, "Ca": 11.6, "Co": 9.9, "P": 2.8, "O": 14.9}}, "structure": {"cell": {"a": 5.607, "b": 6.901, "c": 9.411, "alpha": 109.17, "beta": 101.04, "gamma": 99.08}, "sites": [["Sr", "2i", 0.24, 0.1914, 0.4391], ["Ca", "2i", 0.5066, 0.416, 0.1604], ["Co", "2i", 0.1361, 0.8477, 0.0629], ["P", "2i", 0.1088, 0.5816, 0.2785], ["P", "2i", 0.3354, 0.0374, 0.7993], ["O", "2i", 0.0681, 0.4126, 0.1134], ["O", "2i", 0.1184, 0.454, 0.6579], ["O", "2i", 0.122, 0.9683, 0.87], ["O", "2i", 0.1565, 0.8001, 0.2661], ["O", "2i", 0.2344, 0.9959, 0.6279], ["O", "2i", 0.3459, 0.554, 0.3778], ["O", "2i", 0.4592, 0.0884, 0.1807], ["O", "2i", 0.4687, 0.2719, 0.8986]], "relaxed_in": "r²SCAN+U (U = 2.3 eV on Co)", "starting_structure": "a calculated one from the Materials Project"}, "ground_state": {"method": "r²SCAN+U", "program": "our DFT code", "energy_above_hull_meV_per_atom": 18, "magnetic_order": "antiferromagnetic"}, "run_times": {"this_property": ["Our DFT code, r²SCAN+U single point with Bader charges (52 atoms, 80 k-points, spin-polarised): 2.4 min on 16 vCPUs (AMD EPYC)."]}}